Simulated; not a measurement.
{"formula": "Ag2V4O11", "space_group": "C2/m", "property": "band gap under pressure", "method": {"name": "r²SCAN, from cells of slightly less and more volume with the shape and atoms relaxed, at 0 K", "program": "dft", "known_error": "In our tests of r²SCAN on nine mostly stiff crystals without moments, the gap's dE/d ln V was on average 1.0 eV from the measured one and its dE/dP 7 meV per GPa, though a soft crystal's error per GPa can be many times that."}, "notes": ["The remaining notes are on the crystal's structure and ground state.", "r²SCAN puts Cu's and Ag's filled d levels too high, so such a compound's gap is typically 0.8 to 1.5 eV too narrow, and can close."], "structure": {"cell": {"a": 15.271, "b": 3.542, "c": 9.449, "beta": 127.24}, "sites": [["Ag", "4i", 0.1172, 0, 0.7261], ["V", "4i", 0.1461, 0, 0.15], ["V", "4i", 0.3663, 0, 0.5776], ["O", "2a", 0, 0, 0], ["O", "4i", 0.1652, 0, 0.4092], ["O", "4i", 0.1782, 0, 0.0172], ["O", "4i", 0.3187, 0, 0.3584], ["O", "4i", 0.3465, 0, 0.7819], ["O", "4i", 0.5005, 0, 0.3119]], "relaxed_in": "r²SCAN", "starting_structure": "a measured one from the Crystallography Open Database"}, "values": {"gap_slope_with_pressure_meV_per_GPa": -42.0, "gap_slope_with_log_volume_eV": 3.12, "least_direct_gap_slope_with_log_volume_eV": 3.42, "hydrostatic_bulk_modulus_GPa": 74.4}, "ground_state": {"method": "r²SCAN", "program": "dft", "energy_above_hull_meV_per_atom": 4, "band_gap_eV": 0.82, "magnetic_order": "none"}, "notes_on_the_results": {"notes": ["With 2% less and more volume (steps of 0.02 in ln V), and the shape and atoms relaxed, the pressure changes by +1.51 and −1.47 GPa, which is a bulk modulus of 74.4 GPa. Each 1% of volume changes a by 0.52%, b by −0.07% and c by 0.47%, and the angles too.", "The r²SCAN gap changes by −59 meV when squeezed and by +66 meV when stretched, so dE/d ln V is 3.12 eV and dE/dP is −42.0 meV per GPa.", "The least direct gap changes by −65 meV when squeezed and by +71 meV when stretched, so its dE/d ln V is 3.42 eV and its dE/dP is −46.0 meV per GPa."]}, "run_times": {"this_property": ["r²SCAN relaxation in a fixed cell, 7 runs (17 atoms, 192 k-points): from 15 s (5 steps) to 26 s (6 steps) on 16 vCPUs (AMD EPYC), summing to 2.5 min.", "r²SCAN single point with band energies, 3 runs (17 atoms, 120 k-points): from 8 s (bands at 36 k-points) to 10 s (bands at 61 k-points) on 16 vCPUs (AMD EPYC), summing to 28 s.", "Together these used 47 vCPU-minutes."]}}